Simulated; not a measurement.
{"formula": "SrSnOTe", "space_group": "Pbcm", "property": "Mössbauer parameters", "of": {"nucleus": "119Sn"}, "method": {"name": "r²SCAN+rVV10", "program": "dft", "known_error": "In our tests its isomer shifts missed 27 measured ones by 0.12 mm/s on average, and its splittings were typically a quarter off, and too large for tin(II)."}, "notes": ["The parameters are for atoms at rest. Velocities are for the γ ray of 23.87 keV. The splitting has the sign of eQVzz, for the excited level's tabulated quadrupole moment Q of −132 mb (Stone, IAEA, INDC(NDS)-0833, 2021).", "The isomer shift is against CaSnO₃ or SnO₂, from the density at the nucleus by a straight line that is fitted to the measured shifts of 27 sites. How well it ranks similar crystals hasn't been tested.", "Spin–orbit coupling is left out, which can move the gradients at and beside Sn and Te. In our tests it moved some heavy elements' by next to nothing, and Bi's in Bi₂Se₃ by over half.", "The remaining notes are on the crystal's structure and ground state.", "The gap in r²SCAN+rVV10 is typically 20 to 30% too narrow, by our tests.", "With spin–orbit coupling a gap in r²SCAN+rVV10 is usually too narrow, so it needn't be nearer the real one than the gap without."], "values": {"sites": {"Sn": {"isomer_shift_mm_per_s": 2.54, "quadrupole_splitting_mm_per_s": 1.84, "Vzz_1e21_V_per_m2": -22.2, "asymmetry": 0.04, "Vzz_axis": "at 54° to its shortest bond (to O)"}}}, "structure": {"cell": {"a": 8.793, "b": 8.206, "c": 6.114}, "sites": [["Sr", "4d", 0.1911, 0.0472, 0.25], ["Sn", "4d", 0.4364, 0.387, 0.25], ["O", "4c", 0.3328, 0.25, 0], ["Te", "4d", 0.1807, 0.6041, 0.25]], "relaxed_in": "r²SCAN+rVV10", "starting_structure": "a calculated one from the Open Quantum Materials Database"}, "ground_state": {"method": "r²SCAN+rVV10", "program": "dft", "energy_above_hull_meV_per_atom": 131, "magnetic_order": "none"}, "notes_on_the_results": {"notes": ["By Löwdin's projections, Sn's valence shell holds 1.51 s and 1.78 p electrons, of which the p orbital along the axis of Vzz holds 0.78 electrons, and the two across it 0.50 each on average. These counts move charge from anions to cations, so they compare only between sites with like neighbours, and to about 0.03 electron. In our tests such counts followed large changes of a gradient, but not always those of about 10%. In a few test crystals an s electron was worth about +3.6 mm/s of shift, and a p electron −0.4."]}, "run_times": {"this_property": ["r²SCAN+rVV10 single point with electric field gradients (16 atoms, 90 k-points): 8 s on 16 vCPUs (AMD EPYC).", "r²SCAN+rVV10 single point (16 atoms, 90 k-points): 13 s on 16 vCPUs (AMD EPYC).", "Together these used 5.6 vCPU-minutes."]}}